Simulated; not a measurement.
{"formula": "Cr2SeSCl2", "space_group": "Pmm2", "property": "band gap", "method": {"name": "HSE06, without phonons or spin–orbit coupling", "program": "dft", "known_error": "In our tests on 44 magnetic insulators of 3d metals, HSE06 missed the measured gap, mostly an edge of absorption, by 0.7 eV on average, and was usually too wide."}, "notes": ["The least direct gap is taken within one spin.", "The remaining notes are on the crystal's structure and ground state.", "r²SCAN+rVV10 can choose the wrong magnetic order, or give one to a crystal that really has none."], "caution": "The crystal's structure or ground state is in some doubt; see the notes after the results.", "values": {"band_gap_eV": 1.36, "gap_type": "between opposite spins", "valence_top_at": "Γ", "conduction_bottom_at": "Γ", "least_direct_gap_eV": 1.46, "least_direct_gap_at": "Γ"}, "structure": {"cell": {"a": 3.473, "b": 4.918, "c": 7.254}, "sites": [["Cr", "1a", 0, 0, 0], ["Cr", "1d", 0.5, 0.5, 0.2875], ["Se", "1b", 0, 0.5, 0.0438], ["S", "1c", 0.5, 0, 0.2277], ["Cl", "1b", 0, 0.5, 0.5086], ["Cl", "1c", 0.5, 0, 0.7773]], "relaxed_in": "r²SCAN+rVV10", "starting_structure": "a calculated one, made by putting other elements into a structure from the Materials Project or the Crystallography Open Database and relaxing it with the learned potential PET-OMat"}, "ground_state": {"method": "r²SCAN+rVV10", "program": "dft", "energy_above_hull_meV_per_atom": 24, "band_gap_eV": 0.85, "magnetic_order": "ferromagnetic", "kind_of_order_is_decided_in_this_method": false}, "notes_on_the_results": {"notes": ["The valence top is in the minority spin, and the conduction bottom in the other.", "The remaining notes are on the crystal's structure and ground state.", "The magnetic order is undecided, since the lowest states are too close to rank with confidence."]}, "run_times": {"this_property": ["HSE06 single point with band energies (6 atoms, 64 k-points, bands at 3 k-points, spin-polarised): 39 s on 16 vCPUs (Intel Xeon)."]}}